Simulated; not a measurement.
{"formula": "Mn2Co2RhPtAl2", "space_group": "P-4m2", "property": "optical response and colour of a metal", "method": {"name": "r²SCAN", "program": "dft", "known_error": "In our tests on 21 metals, its reflectance near 633 nm missed the measured one by 4 percentage points in the median, but by 19 to 28 in copper, TiN and AuAl₂, and in an earlier test by 38 in VN."}, "notes": ["The spectrum is that of independent particles, without local fields or spin–orbit coupling. The free electrons' damping isn't calculated, but taken as 0.1 eV. The transitions between bands are smeared by 0.1 eV, and their lifetimes, which would smooth peaks and dips, are left out.", "A reflectance is a flat surface's at normal incidence, and the colour is that of its mirror reflection in daylight. They and ε are means over polarisations. The film is free-standing and has that mean ε, and the sunlight is AM1.5G. The sphere is far smaller than the wavelength, and a value for a range is a mean over photon energy. The dip is the lowest clear local minimum from 390 to 750 nm, and its place is only rough.", "These are the figures of the magnetic order that is given, and can change much with that order. The plasma energy and colour can be far off if the moments are false.", "The lowest plasmon is taken as the first energy at which ε₁ rises through zero with an ε₂ under 2, or under 5 if that zero is sharp. The strongest peak of energy loss can lie far higher. Over 8 eV ε₁ often grazes zero, so the plasmon can be many eV wide, and another zero could have counted. Its energy hasn't been tested against measurement.", "The remaining notes are on the crystal's structure and ground state.", "r²SCAN puts the magnetic metals Cr, Fe and Co too low in energy beside many of their compounds, so one that has been made can seem unstable, most of all where that element is among its competing phases.", "r²SCAN can give a metal moments that are too large, or that the real one lacks, and can choose the wrong order."], "values": {"unscreened_plasma_energy_of_free_electrons_eV": 3.9, "polarisation_of_plasmon_and_onset": "none, as they are those of the mean ε", "lowest_plasmon_eV": 17.83, "interband_onset_eV": null, "reflectance_percent": {"450 nm": 47, "550 nm": 48, "633 nm": 45, "650 nm": 45}, "permittivity_at_633_nm": {"ε1": 11, "ε2": 16}, "dip_in_reflectance": {"wavelength_nm": 430, "reflectance_percent": 45}, "interband_ε2": {"0.5 eV": 40, "0.75 eV": 20, "1 eV": 16, "1.25 eV": 14, "1.5 eV": 12, "2 eV": 16, "3 eV": 17, "5 eV": 8.0}, "colour_CIELAB": {"L*": 75, "a*": -4, "b*": 0, "C*": 4}, "sunlight_absorbed_by_an_opaque_piece_percent": 50, "daylight_through_a_10_nm_film_percent": 23, "width_of_hyperbolic_range_eV": 0.0, "absorption_of_a_small_sphere_in_water_um2_per_um3": {"400 to 700 nm": 11, "700 to 1350 nm": 7.0}, "mean_interband_ε2_from_800_to_2500_nm": 18}, "structure": {"cell": {"a": 4.177, "c": 5.913}, "sites": [["Mn", "2g", 0, 0.5, 0.2453], ["Co", "1a", 0, 0, 0], ["Co", "1c", 0.5, 0.5, 0.5], ["Rh", "1b", 0.5, 0.5, 0], ["Pt", "1d", 0, 0, 0.5], ["Al", "2g", 0, 0.5, 0.7547]], "relaxed_in": "r²SCAN", "starting_structure": "a calculated one from the Open Quantum Materials Database"}, "ground_state": {"method": "r²SCAN", "program": "dft", "energy_above_hull_meV_per_atom": 49, "magnetic_order": "ferromagnetic"}, "notes_on_the_results": {"notes": ["The free electrons' plasma energy is 3.90 eV (3.9 across c and 4.0 along c). The mean ε₁ first rises through zero at 1.10 eV, but with an ε₂ of 17 that is too damped to count as a plasmon. The lowest zero that is sharp, or has little loss, is the plasmon at 17.83 eV.", "Up to 8 eV, the mean ε₂ of the transitions between bands has a local peak of 22 at 2.4 eV. It is already over 1 at 0.3 eV, the lowest energy that is looked at, so no onset is given. A clear window, in which it stays under 1 just above the plasmon, is looked for only where the plasmon lies under 5 eV.", "Between 0.5 and 5 eV, a small sphere of it in water absorbs with its most prominent peak at 1.29 eV, where its cross-section for each volume is 8.3 μm² per μm³ and ε is 2.6 + 14i for the polarisation that absorbs most. By 5 eV that cross-section has risen further, to 57. The sphere's plasmon needs ε₁ near −3.5 and a small ε₂.", "From 5.51 eV to 5.82 eV, ε₁ is negative for one polarisation and positive for another, and that is the widest of several such stretches. But to count as hyperbolic it has to be larger in size than ε₂ in both, and no such range is 0.05 eV wide. Within that stretch it comes nearest at 5.71 eV, where ε is 0.32 + 7.2i across c and −0.35 + 7.3i along c."]}, "run_times": {"this_property": ["r²SCAN single point with independent-particle optics (8 atoms, 864 k-points, 126 bands, k·p interpolation between the k-points, spin-polarised): 4.0 min on 4 vCPUs (AMD EPYC)."]}}